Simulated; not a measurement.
{"formula": "Ba2YCu3O6F", "space_group": "Pmmm", "property": "refractive index and optical absorption", "method": {"name": "r²SCAN by independent particles, moved to HSE06's gap, without excitons, local fields, phonons or spin–orbit coupling", "program": "dft", "known_error": "We have no test on magnets, and in our tests on 54 other crystals with direct gaps over 1.2 eV, it missed the refractive index measured below the gap by 3% on average."}, "notes": ["The onsets share the error of HSE06's gap. In our tests on nine magnetic oxides of copper, HSE06's gap was always wider than the measured one, by 1.4 eV on average.", "The remaining notes are on the crystal's structure and ground state.", "r²SCAN binds monovalent Cu in oxides too weakly against divalent Cu and the metal, by about 0.1 eV for each Cu atom in our test against measurement. So it makes Cu₂O unstable against CuO and Cu, though the real one is stable.", "r²SCAN can choose the wrong magnetic order, or give one to a crystal that really has none."], "caution": "Some of these results are doubtful; see the notes after them.", "structure": {"cell": {"a": 3.802, "b": 3.937, "c": 11.857}, "sites": [["Ba", "2q", 0, 0, 0.305], ["Y", "1a", 0, 0, 0], ["Cu", "1h", 0.5, 0.5, 0.5], ["Cu", "2t", 0.5, 0.5, 0.1371], ["O", "2r", 0, 0.5, 0.1195], ["O", "2s", 0.5, 0, 0.1217], ["O", "2t", 0.5, 0.5, 0.3439], ["F", "1d", 0.5, 0, 0.5]], "relaxed_in": "r²SCAN", "starting_structure": "a calculated one from the Alexandria database"}, "values": {"refractive_index_at_long_wavelengths": 2.33, "electronic_permittivity": 5.41, "refractive_index_at_589_nm": 2.57, "refractive_index_at_589_nm_by_polarisation": {"along a": 2.49, "along b": 2.9, "along c": 2.29}, "birefringence_at_long_wavelengths": 0.394, "birefringence_at_589_nm": 0.603, "abbe_number": null, "onset_of_direct_absorption_at_1_per_μm_eV": 3.03, "onset_above_band_gap_eV": 0.44, "onset_of_direct_absorption_at_10_per_μm_eV": 3.12, "direct_absorption_at_589_nm_per_μm": 0, "efficiency_of_an_ideal_solar_cell_0.5_μm_thick_by_direct_absorption_percent": 5.1}, "ground_state": {"method": "r²SCAN", "program": "dft", "energy_above_hull_meV_per_atom": 65, "magnetic_order": "antiferromagnetic"}, "notes_on_the_results": {"notes": ["Every transition is moved up by 1.94 eV, which makes the least direct gap 2.62 eV, as in HSE06. The band gap in HSE06 is 2.58 eV, and without phonons nothing is absorbed between the two.", "The transition across r²SCAN's least direct gap is forbidden or nearly so: its Kane energy 2|p|²/m is under 0.01 eV. The first transition at that point whose mean Kane energy is 1 eV or more lies 0.62 eV higher.", "Direct absorption that is under 1 per μm, but can still matter in a thick piece, begins at the least direct gap of 2.62 eV.", "Some polarisation reaches 1 per μm at 2.93 eV, and at 3.08 eV all of them do, a spread of 0.15 eV. By axis, it is first reached at 3.08 eV along a, 3.03 eV along b and 2.93 eV along c.", "Up to 10 eV, the mean ε₂, smoothed by 0.1 eV, has peaks of 16 at 3.3 eV and 2.5 at 6.5 eV.", "The mean index rises by 0.2994 from 656 to 486 nm, for an Abbe number of 5.3, which doesn't count, since the crystal absorbs at or near those wavelengths.", "Sunlight (AM1.5G) offers 5.2 mA/cm² above the band gap of 2.58 eV, of which a film 500 nm thick on a mirror, with no reflection at its front, absorbs 2.5. With only the radiative loss of a perfect absorber with that gap, a film's efficiency would be 5.1%. That is as uncertain as the absorption near the edge.", "The shift exceeds the gap that it corrects, so the strength of the absorption near the edge is uncertain. Where that absorption is strong, the index is uncertain too, even at long wavelengths. In a magnet one shift for all transitions is crude, and those within an ion's own shell, which colour many such crystals, are missing.", "The remaining notes are on the crystal's structure and ground state.", "Without a U, the gap in r²SCAN of a compound with moments on an open d shell can be several times too narrow."]}, "run_times": {"this_property": ["HSE06 single point with band energies (26 atoms, 25 k-points, bands at 6 k-points, spin-polarised): 92 s on 16 vCPUs (AMD EPYC).", "r²SCAN single point with independent-particle optics (26 atoms, 100 k-points, 50-point k-mesh for the optics, 238 bands, k·p interpolation between the k-points, spin-polarised): 1.8 min on 16 vCPUs (AMD EPYC).", "r²SCAN single point with independent-particle optics (26 atoms, 100 k-points, 1 k-point for the optics, 64 empty bands, spin-polarised): 42 s on 16 vCPUs (AMD EPYC).", "Together these used 65 vCPU-minutes."]}}